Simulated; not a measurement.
{"formula": "YPSe2S2", "space_group": "P-1", "property": "refractive index and optical absorption", "method": {"name": "r²SCAN+rVV10 by independent particles, moved to HSE06's gap, without excitons, local fields, phonons or spin–orbit coupling", "program": "dft", "known_error": "In our tests on 54 crystals with direct gaps over 1.2 eV, it missed the refractive index measured below the gap by 3% on average, while Abbe numbers were about a quarter too high, and absorption near the edge was often only half the measured."}, "notes": ["Local fields would lower the index and the absorption most for light polarised perpendicular to its layers. In our tests on four layered semiconductors, that index less the one within the layers was 0.2 to 0.6 too high, so a large birefringence may be half the real one, and a small one many times too small or of the wrong sign.", "The onsets share the error of HSE06's gap. In our tests on 150 semiconductors to which it gave 1 to 4 eV, HSE06 missed the measured gap by 0.3 eV on average, and was up to about 1 eV too narrow in ionic ones.", "Coordinates of k are in the reciprocal axes of the conventional cell.", "The remaining notes are on the crystal's structure and ground state.", "The gap in r²SCAN+rVV10 is typically 20 to 30% too narrow, by our tests."], "caution": "The crystal's structure or ground state is in some doubt; see the notes after the results.", "values": {"refractive_index_at_long_wavelengths": 2.41, "electronic_permittivity": 5.79, "refractive_index_at_589_nm": 2.56, "refractive_index_at_589_nm_by_polarisation": {"at 35° from c": 2.44, "at 32° from b": 2.56, "at 11° from a": 2.67}, "birefringence_at_long_wavelengths": 0.201, "birefringence_at_589_nm": 0.23, "abbe_number": null, "onset_of_direct_absorption_at_1_per_μm_eV": 2.45, "onset_above_band_gap_eV": 0.17, "onset_of_direct_absorption_at_10_per_μm_eV": 3.45, "direct_absorption_at_589_nm_per_μm": 0, "efficiency_of_an_ideal_solar_cell_0.5_μm_thick_by_direct_absorption_percent": 10.9}, "structure": {"cell": {"a": 6.529, "b": 6.708, "c": 7.061, "alpha": 87.33, "beta": 88.65, "gamma": 82.36}, "sites": [["Y", "2i", 0.2104, 0.2001, 0.0619], ["P", "2i", 0.3, 0.7634, 0.7973], ["Se", "2i", 0.1113, 0.5172, 0.7576], ["Se", "2i", 0.4324, 0.26, 0.3892], ["S", "2i", 0.0848, 0.0139, 0.7453], ["S", "2i", 0.3862, 0.7753, 0.0767]], "relaxed_in": "r²SCAN+rVV10", "starting_structure": "a calculated one from the Open Quantum Materials Database"}, "ground_state": {"method": "r²SCAN+rVV10", "program": "dft", "energy_above_hull_meV_per_atom": 12, "magnetic_order": "none"}, "notes_on_the_results": {"notes": ["Every transition is moved up by 0.59 eV, which makes the least direct gap 2.40 eV, as in HSE06. The band gap in HSE06 is 2.28 eV, and without phonons nothing is absorbed between the two.", "The transition across r²SCAN+rVV10's least direct gap, at a point near k = (0.16, 0, 0.42), is weak: its Kane energy 2|p|²/m is 0.20 eV, as a mean over polarisations. The first transition at that point whose mean Kane energy is 1 eV or more lies 1.20 eV higher.", "Some polarisation reaches 1 per μm at 2.40 eV, and at 2.99 eV all of them do, a spread of 0.59 eV. The first polarisation lies at 46° from c and the last at 30° from c, 76° apart.", "Up to 9 eV, the mean ε₂, smoothed, has peaks of 7.2 at 5.3 eV and 8.4 at 7.1 eV.", "The mean index rises by 0.1352 from 656 to 486 nm, for an Abbe number of 11.6, which doesn't count, since the crystal absorbs at or near those wavelengths.", "Sunlight (AM1.5G) offers 9.3 mA/cm² above the band gap of 2.28 eV, of which a film 500 nm thick on a mirror, with no reflection at its front, absorbs 6.0 by direct transitions. With only the radiative loss of a perfect absorber with that gap, a film's efficiency would be 10.9%.", "The remaining notes are on the crystal's structure and ground state.", "Another structure of this formula, one from OQMD in space group P-1 too but with its atoms arranged differently, lies 8 meV per atom below the crystal."]}, "run_times": {"this_property": ["HSE06 single point with band energies (12 atoms, 36 k-points, bands at 10 k-points): 34 s on 16 vCPUs (AMD EPYC).", "r²SCAN+rVV10 single point with independent-particle optics, 2 runs (12 atoms, 60 k-points): 13 s (1 k-point for the optics, 32 empty bands) and 2.5 min (66 empty bands) on 16 vCPUs (AMD EPYC).", "Together these used 53 vCPU-minutes."]}}